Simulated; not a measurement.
{"formula": "Ba8SrGa2", "space_group": "C2/m", "property": "orbital make-up of the electronic states", "method": {"name": "r²SCAN, with Löwdin's projections of the states", "program": "our DFT code", "known_error": "In our tests on 61 crystals, our DFT code and VASP agreed within 0.05 eV on a centre and 1 point on a share nine times in ten, but another choice of orbitals often changes a share by 10 to 60% of itself, and typically moves a centre by 0.1 eV, or by 0.3 for an early metal's d and 0.7 for a metal's p."}, "notes": ["Our DFT code projects the states on free atoms' orbitals, made orthogonal by Löwdin's method, and our own script averages over energy, so counts and shares are approximate.", "A shell's centre is the mean energy of the middle 80% of its filled states, over all its element's atoms, and its marks are the means around their 10% and 90% points. Its count includes its share of the bonds, so a formally empty shell has one too.", "Energies are from the Fermi level, and states are counted down to −17 eV. A shell may have gaps between its marks, so its centre is a mean and needn't be a level. Weight in a distant band can pull a mark far out, and the centre too.", "Densities of states are of both spins, and are converged to about 5%, except beside narrow peaks and in dips. Those at the Fermi level are averaged over about 0.1 eV, so beside a steep edge they take in its tail.", "The rest of the states lies in shells that aren't named, such as most elements' outer s, or in no orbital, as between the atoms. Most metals' empty p shells aren't projected on, so their neighbours' counts and shares take in part of that weight.", "The empty d shells of Ba and Sr are projected on for the shares, and not for the counts.", "The d shells of Ba and Sr are wide enough to take in part of the neighbours' states, so their weight at the Fermi level can be too high.", "These states are calculated without spin–orbit coupling, which would split Ba 5p."], "caution": "The crystal's structure or ground state is in some doubt; see the notes after the results.", "values": {"filled_shells": {"Ba 5p": {"electrons_per_atom": 6.0, "centre_eV": -14.49, "lower_mark_eV": -14.8, "upper_mark_eV": -14.2}, "Ga 4s": {"electrons_per_atom": 1.7, "centre_eV": -5.34, "lower_mark_eV": -5.5, "upper_mark_eV": -4.3}, "Ga 4p": {"electrons_per_atom": 3.5, "centre_eV": -0.72, "lower_mark_eV": -2.7, "upper_mark_eV": -0.2}}, "states_at_the_fermi_level_per_eV_per_atom": 0.71, "mean_states_per_eV_per_atom_in_ranges_from_the_fermi_level": {"−1.5 to 0 eV": 1.03, "−0.3 to 0 eV": 1.03, "0 to 0.3 eV": 0.71, "0 to 1.5 eV": 1.41}, "shares_at_the_fermi_level_percent": {"Ba 5d": 60, "Ga 4p": 19, "Sr 4d": 6, "the rest": 15}, "states_at_the_fermi_level_per_eV_per_atom_of_its_element": {"Ba 5d": 0.59, "Sr 4d": 0.47, "Ga 4s": 0.015, "Ga 4p": 0.74}}, "structure": {"cell": {"a": 22.386, "b": 5.549, "c": 9.892, "beta": 113.28}, "sites": [["Ba", "4i", 0.1117, 0, 0.4934], ["Ba", "4i", 0.187, 0, 0.9724], ["Ba", "4i", 0.3069, 0, 0.6972], ["Ba", "4i", 0.4442, 0, 0.2634], ["Sr", "2a", 0, 0, 0], ["Ga", "4i", 0.3031, 0, 0.3134]], "relaxed_in": "r²SCAN", "starting_structure": "a calculated one from the Alexandria database"}, "ground_state": {"method": "r²SCAN", "program": "our DFT code", "energy_above_hull_meV_per_atom": 41, "magnetic_order": "ferromagnetic", "kind_of_order_is_decided_in_this_method": false}, "notes_on_the_results": {"notes": ["Within 1.5 eV of the Fermi level the density of states, per eV and atom and averaged over about 0.1 eV, is highest (1.93) at +1.10 eV. Within 1.5 eV of the Fermi level it is lowest (0.58) at the lower end of that range.", "The remaining notes are on the crystal's structure and ground state.", "The magnetic order is undecided, since a rougher run with opposed spins, which are slight within the atomic spheres, ended near or below parallel spins and wasn't followed up. DFT often gives a metal weak moments that the real one lacks, so this one's may not be real."]}, "run_times": {"this_property": ["Our DFT code, r²SCAN single point with density of states, 2 runs (11 atoms, 196 k-points, 1,152-point k-mesh for the density of states, spin-polarised): 14 to 19 min each on 16 vCPUs (AMD EPYC).", "Our DFT code, r²SCAN single point with density of states, 2 runs (11 atoms, 600 k-points, 1,152-point k-mesh for the density of states, spin-polarised): 14 to 16 min each on 32 vCPUs (Intel Xeon).", "Our DFT code, r²SCAN single point with density of states, with its SCF unconverged, 2 runs (11 atoms, 600 k-points, 1,152-point k-mesh for the density of states, spin-polarised): 12 to 14 min each on 16 vCPUs (AMD EPYC).", "Together these used 32 vCPU-hours.", "Of these, the runs added for the analysis of the shells (methods run: r²SCAN) used 17 vCPU-hours.", "Of these, the runs added for the analysis of the Fermi level (methods run: r²SCAN) used 15 vCPU-hours.", "A calculation may also rest on runs that weren't added for it."]}}